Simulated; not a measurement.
{"material": "amorphous SiO₂/largely crystalline HfO₂ with an oxide layer of 75% Ta and 25% P", "family": "dipole layers between amorphous silica and largely crystalline hafnia", "design": {"dopant": "Ta", "codopant": "P", "share": 25}, "added_cations_1e14_per_cm2": {"P": 1.81, "Ta": 5.44}, "method": "Learned potentials made this structure. NEP89 quenched the two films, and PET-MAD relaxed them, and then, with every mass set to 25 u, melted the middle of the stack at 5000 K, held it at 3200 K for 4.5 ps, cooled it to 1400 K in 9 ps and then to 100 K, and relaxed it. r²SCAN at 500 eV (PAW, Γ point, dipole correction) then relaxed it for up to 12 steps, towards 0.12 eV/Å. Atoms tagged 0 stayed where the potentials put them, and those tagged 2 moved as one body. The undoped stacks' and crystalline oxides' values were calculated beforehand in the DFT code, with the same PAW files. A threshold shift is the vacuum step of a blank, which is the same stack with a layer of HfO₂, less this stack's. In trials with P alone, no chain of bonds joined the silica to the hafnia in 3 of 16 cells. The shift of such a cell is that of two separate faces with the oxide between them, and not of a bonded gate stack.", "check_against_measurements": "This method missed its check: for six elements, differences between mean shifts were 0.32 V off, where 0.25 was allowed and predicting no change gives 0.44. That supports a large change's direction, and not its size. The other quantities are unchecked.", "limits": "There is no silicon channel, gate metal or fixed charge, and the layer was put at the interface by hand. The potentials have no explicit long-range electrostatics. PET-MAD's energies favour large dipoles more than r²SCAN's do, so it probably exaggerates differences between layers. The slab's free faces can set its gap. The melt's height is fixed by an assumed volume for each oxide, which the added thickness mostly repeats.", "note": "This is one small glass. Its step scatters from glass to glass by 0.6 to 1.2 V, depending on the layer, so only the mean of many is a prediction. A state's shares are as the DFT code divides it among the atoms, and another division would give other shares.", "zero_of_the_shifts": "The blank only adds HfO₂ to HfO₂, which should shift nothing, yet its vacuum step lies 0.26 ± 0.05 V from that of the stack with no layer, for an unknown cause. So the zero of these shifts is unsure by about that much, and those from the blank were mostly more negative than the measured ones. This layer's mean shift is negative from the blank and positive from the stack with no layer, so the calculation doesn't show which way it moves a threshold.", "threshold_shift_of_all_cells_V": {"mean": -0.209, "standard_error": 0.077, "cells": 125, "mean_from_the_stack_with_no_layer": 0.042}, "r2SCAN": {"vacuum_step_hafnia_less_silica_eV": -1.262, "slab_gap_eV": 2.758, "highest_filled_state_shares": {"O": 0.94, "Si": 0.0, "Hf": 0.01, "Ta": 0.01, "P": 0.04}, "lowest_empty_state_shares": {"O": 0.31, "Si": 0.0, "Hf": 0.05, "Ta": 0.64, "P": 0.0}, "threshold_shift_V": -0.326, "largest_force_left_eV_per_angstrom": 0.382, "dopants": {"P": {"effective_coordination_number": 3.82, "oxygen_bond_angstrom": 1.538, "share_of_its_oxygens_on_Si": 0.0, "share_of_its_oxygens_on_Hf": 0.25}, "Ta": {"effective_coordination_number": 4.81, "oxygen_bond_angstrom": 1.926, "share_of_its_oxygens_on_Si": 0.18, "share_of_its_oxygens_on_Hf": 0.36}}, "Si_O_Si_bridges": 46, "oxygens_on_one_Si": 4, "O_O_bonds": 0}, "structure_from_the_learned_potentials": {"cell_angstrom": [10.5, 10.5, 30.0], "elements": "O Si O O Si O O O O O O O Si Si O O Si Si O O Si O O O O O O Si Si O Si Si O Si Si Si O Si O O O Si Si O O O O O Si Si O O Si Si O O O O O O Si O O O O Si O O O O Si O O O O Hf O O Hf O O O O O O O Hf O O O O O O Hf O O O O Hf O O O Hf Hf O O Hf Hf O O O O O O O O Hf O Hf O Hf Hf O Hf O Hf O Hf O Hf Hf O Hf O O Hf O Hf Hf O O Hf O Hf O O O O Ta O O O O P Ta O O O O O Ta Ta O O O O P O Ta Ta O O", "tags": "1110101000100111000001001001111110110001010111110001001000010100101100101222221122111122212121221122121111222111111212221222212121112121222112111111111111111111111111111111", "positions_angstrom": [[1.992, 5.321, 10.066], [1.78, 8.068, 11.908], [8.438, 3.293, 11.895], [10.174, 3.996, 5.285], [5.453, 1.282, 11.786], [6.128, 1.006, 5.763], [5.453, 1.392, 10.158], [4.032, 7.667, 8.386], [0.287, 7.834, 7.601], [8.171, 8.088, 7.95], [4.804, 10.494, 12.523], [9.475, 1.37, 5.676], [5.433, 10.312, 6.657], [3.121, 4.232, 9.56], [9.865, 8.86, 9.918], [9.528, 0.649, 11.575], [9.619, 8.668, 8.351], [2.504, 10.096, 6.919], [2.319, 4.42, 5.663], [2.261, 8.677, 6.117], [0.765, 8.012, 6.056], [7.038, 7.126, 10.043], [1.303, 0.606, 6.546], [10.314, 9.224, 5.446], [8.275, 8.85, 11.861], [5.412, 8.695, 6.34], [7.575, 3.194, 5.587], [1.705, 5.208, 13.173], [4.588, 8.986, 11.976], [4.423, 4.372, 10.51], [7.3, 7.576, 11.595], [8.3, 1.716, 11.379], [10.157, 4.055, 9.872], [4.936, 7.294, 7.082], [4.471, 4.101, 12.12], [1.053, 4.09, 10.654], [6.409, 2.52, 7.889], [6.594, 1.3, 8.95], [6.242, 6.45, 7.529], [2.159, 2.973, 10.1], [8.523, 5.543, 8.509], [9.678, 9.52, 11.398], [10.264, 0.127, 6.33], [7.978, 1.518, 9.764], [0.814, 4.164, 12.251], [3.174, 8.517, 12.608], [8.029, 6.292, 12.277], [5.848, 7.996, 12.211], [9.132, 2.937, 5.993], [0.816, 5.0, 5.917], [6.099, 10.469, 8.14], [2.086, 8.008, 10.311], [6.217, 2.586, 6.264], [9.75, 4.507, 8.383], [1.386, 6.657, 12.553], [9.269, 3.171, 7.598], [0.504, 5.069, 7.515], [4.152, 6.164, 6.206], [0.719, 6.55, 5.353], [4.395, 9.185, 10.378], [3.755, 4.588, 6.436], [3.243, 4.73, 12.937], [2.544, 9.824, 8.511], [3.454, 4.271, 8.0], [0.533, 9.082, 12.183], [7.463, 6.754, 8.522], [4.596, 2.517, 12.399], [7.007, 1.229, 12.218], [3.888, 0.28, 6.516], [4.923, 3.544, 5.938], [3.24, 8.657, 9.389], [9.679, 10.195, 7.793], [4.469, 6.924, 14.756], [2.775, 2.343, 22.695], [0.05, 2.335, 22.89], [4.18, 7.584, 23.185], [2.808, 0.586, 24.646], [8.059, 0.587, 24.646], [10.276, 3.916, 19.255], [1.416, 0.632, 20.776], [0.043, 5.831, 22.894], [8.053, 4.085, 24.661], [1.221, 2.162, 18.812], [6.418, 9.289, 19.018], [6.719, 4.3, 20.302], [1.452, 6.248, 18.561], [9.426, 4.082, 23.185], [2.804, 4.083, 24.656], [0.369, 0.58, 24.705], [0.591, 4.024, 17.28], [2.767, 5.829, 22.698], [3.938, 7.53, 21.003], [8.017, 5.829, 22.7], [7.937, 5.832, 20.617], [8.026, 2.345, 22.7], [0.05, 9.33, 22.886], [9.127, 2.292, 19.218], [4.221, 5.776, 19.122], [1.517, 2.334, 24.277], [8.056, 7.582, 24.651], [1.402, 7.487, 20.832], [5.615, 7.589, 24.715], [5.12, 7.667, 19.148], [10.372, 0.447, 19.318], [9.295, 5.754, 19.056], [9.154, 4.066, 21.07], [4.18, 4.086, 23.185], [6.768, 2.337, 24.282], [5.296, 9.334, 22.893], [5.873, 4.76, 12.607], [9.17, 0.519, 21.026], [2.926, 4.65, 16.772], [9.222, 7.537, 21.055], [3.838, 4.054, 21.091], [7.472, 0.911, 17.366], [0.365, 7.583, 24.71], [5.411, 4.138, 18.716], [5.619, 0.586, 24.708], [9.431, 7.58, 23.182], [5.612, 4.085, 24.714], [7.791, 9.241, 20.571], [4.185, 0.587, 23.181], [2.804, 7.582, 24.652], [6.763, 5.835, 24.285], [5.301, 2.338, 22.892], [7.669, 2.303, 20.607], [5.293, 5.837, 22.899], [2.463, 9.323, 20.603], [2.774, 9.333, 22.697], [2.732, 5.809, 20.527], [0.027, 7.598, 19.38], [3.565, 2.942, 18.73], [1.516, 9.33, 24.277], [1.359, 4.16, 20.459], [8.026, 9.333, 22.698], [2.574, 2.393, 20.582], [0.362, 4.081, 24.711], [9.436, 0.582, 23.18], [6.766, 9.334, 24.279], [3.944, 0.764, 20.939], [6.702, 0.479, 20.895], [1.512, 5.83, 24.281], [6.669, 7.381, 20.547], [5.285, 0.398, 19.396], [8.374, 3.848, 16.854], [7.805, 5.659, 14.887], [4.654, 7.787, 17.158], [9.98, 6.456, 16.656], [2.261, 3.009, 17.314], [7.386, 3.224, 14.368], [2.634, 1.835, 15.857], [9.983, 0.474, 17.308], [5.782, 3.397, 16.904], [3.919, 7.75, 15.825], [1.328, 5.879, 16.574], [1.255, 5.224, 14.722], [4.498, 0.639, 17.487], [3.78, 9.305, 15.378], [5.674, 1.318, 15.097], [8.615, 1.141, 15.341], [7.633, 4.608, 13.113], [4.13, 0.612, 15.764], [3.895, 9.304, 19.251], [9.181, 9.192, 19.157], [8.392, 9.219, 16.298], [1.139, 9.285, 19.034], [8.666, 0.144, 16.558], [6.046, 2.265, 19.316], [8.186, 5.656, 16.697], [7.132, 2.363, 16.021], [6.746, 5.902, 17.949], [2.389, 7.41, 16.151]]}, "structure_after_r2SCAN": {"cell_angstrom": [10.5, 10.5, 30.0], "elements": "O Si O O Si O O O O O O O Si Si O O Si Si O O Si O O O O O O Si Si O Si Si O Si Si Si O Si O O O Si Si O O O O O Si Si O O Si Si O O O O O O Si O O O O Si O O O O Si O O O O Hf O O Hf O O O O O O O Hf O O O O O O Hf O O O O Hf O O O Hf Hf O O Hf Hf O O O O O O O O Hf O Hf O Hf Hf O Hf O Hf O Hf O Hf Hf O Hf O O Hf O Hf Hf O O Hf O Hf O O O O Ta O O O O P Ta O O O O O Ta Ta O O O O P O Ta Ta O O", "tags": "1110101000100111000001001001111110110001010111110001001000010100101100101222221122111122212121221122121111222111111212221222212121112121222112111111111111111111111111111111", "positions_angstrom": [[2.13, 5.168, 10.126], [1.815, 7.877, 11.936], [8.732, 3.11, 11.914], [10.174, 3.996, 5.285], [5.533, 1.084, 11.818], [6.128, 1.006, 5.763], [5.492, 1.243, 10.196], [4.032, 7.667, 8.386], [0.287, 7.834, 7.601], [8.171, 8.088, 7.95], [5.015, 10.23, 12.65], [9.475, 1.37, 5.676], [5.433, 10.312, 6.657], [3.179, 4.05, 9.528], [9.878, 8.753, 9.92], [9.564, 0.457, 11.531], [9.619, 8.668, 8.351], [2.504, 10.096, 6.919], [2.319, 4.42, 5.663], [2.261, 8.677, 6.117], [0.765, 8.012, 6.056], [7.051, 7.044, 10.05], [1.303, 0.606, 6.546], [10.314, 9.224, 5.446], [8.276, 8.672, 11.883], [5.412, 8.695, 6.34], [7.575, 3.194, 5.587], [1.982, 4.933, 13.003], [4.626, 8.792, 11.957], [4.533, 4.0, 10.379], [7.332, 7.373, 11.622], [8.404, 1.59, 11.347], [10.183, 4.081, 9.868], [4.936, 7.294, 7.082], [4.688, 3.802, 11.989], [1.111, 3.938, 10.558], [6.409, 2.52, 7.889], [6.594, 1.3, 8.95], [6.242, 6.45, 7.529], [2.125, 2.813, 9.892], [8.523, 5.543, 8.509], [9.689, 9.329, 11.43], [10.264, 0.127, 6.33], [8.001, 1.496, 9.742], [1.033, 3.9, 12.164], [3.218, 8.362, 12.632], [8.059, 6.095, 12.296], [5.831, 7.745, 12.162], [9.132, 2.937, 5.993], [0.816, 5.0, 5.917], [6.099, 10.469, 8.14], [2.127, 7.906, 10.329], [6.217, 2.586, 6.264], [9.75, 4.507, 8.383], [1.535, 6.424, 12.583], [9.269, 3.171, 7.598], [0.504, 5.069, 7.515], [4.152, 6.164, 6.206], [0.719, 6.55, 5.353], [4.373, 9.166, 10.408], [3.755, 4.588, 6.436], [3.561, 4.672, 12.732], [2.544, 9.824, 8.511], [3.454, 4.271, 8.0], [0.527, 8.825, 12.21], [7.463, 6.754, 8.522], [4.561, 2.235, 12.411], [7.096, 1.14, 12.185], [3.888, 0.28, 6.516], [4.923, 3.544, 5.938], [3.226, 8.64, 9.391], [9.679, 10.195, 7.793], [6.027, 5.649, 14.372], [3.816, 1.049, 22.196], [1.09, 1.041, 22.39], [5.22, 6.29, 22.686], [3.848, -0.708, 24.146], [9.1, -0.707, 24.147], [11.276, 2.596, 18.812], [2.387, -0.628, 20.25], [1.084, 4.537, 22.395], [9.094, 2.792, 24.161], [2.13, 0.909, 18.277], [7.525, 8.03, 18.534], [7.763, 3.03, 19.962], [2.721, 5.096, 18.18], [10.467, 2.788, 22.686], [3.844, 2.789, 24.156], [1.41, -0.714, 24.205], [1.664, 2.972, 16.89], [3.808, 4.535, 22.198], [4.982, 6.248, 20.556], [9.058, 4.535, 22.2], [8.964, 4.625, 20.081], [9.067, 1.051, 22.2], [1.091, 8.036, 22.387], [10.075, 1.014, 18.737], [5.294, 4.568, 18.664], [2.558, 1.04, 23.778], [9.097, 6.288, 24.151], [2.443, 6.274, 20.344], [6.656, 6.295, 24.216], [6.296, 6.374, 18.744], [11.338, -0.83, 18.73], [10.458, 4.463, 18.642], [10.195, 2.792, 20.586], [5.22, 2.792, 22.685], [7.809, 1.043, 23.783], [6.337, 8.04, 22.394], [6.218, 4.178, 12.264], [10.203, -0.773, 20.508], [3.937, 3.381, 16.151], [10.279, 6.272, 20.525], [4.928, 2.734, 20.529], [8.381, -0.006, 16.878], [1.406, 6.289, 24.21], [6.194, 2.755, 18.722], [6.66, -0.708, 24.208], [10.472, 6.286, 22.683], [6.653, 2.792, 24.214], [8.849, 7.979, 20.102], [5.226, -0.706, 22.682], [3.845, 6.288, 24.153], [7.804, 4.541, 23.786], [6.341, 1.044, 22.393], [8.675, 0.99, 20.16], [6.334, 4.543, 22.399], [3.51, 8.076, 20.093], [3.815, 8.039, 22.197], [3.742, 4.633, 20.047], [1.071, 6.381, 18.815], [4.467, 1.609, 18.239], [2.557, 8.036, 23.778], [2.413, 2.882, 19.975], [9.067, 8.039, 22.198], [3.506, 1.071, 20.094], [1.403, 2.787, 24.212], [10.477, -0.712, 22.68], [7.807, 8.04, 23.78], [4.92, -0.563, 20.422], [7.713, -0.845, 20.453], [2.553, 4.536, 23.782], [7.693, 6.196, 20.294], [6.313, -0.937, 18.882], [9.401, 3.01, 16.499], [8.857, 5.097, 14.806], [6.039, 6.569, 16.714], [11.238, 5.71, 16.677], [3.218, 1.766, 16.799], [7.672, 2.864, 14.295], [3.59, 0.524, 15.426], [10.868, -0.599, 16.743], [6.797, 2.485, 16.87], [5.369, 6.521, 15.366], [2.572, 4.788, 16.265], [1.736, 4.606, 14.551], [5.483, -0.653, 16.989], [5.198, 8.027, 14.855], [6.616, 0.463, 14.837], [9.553, 0.598, 14.943], [7.867, 4.363, 13.14], [5.19, -0.57, 15.236], [4.97, 7.957, 18.768], [10.206, 7.926, 18.599], [9.199, 8.568, 15.355], [2.196, 8.069, 18.494], [9.531, -0.634, 15.945], [6.988, 0.936, 19.013], [9.434, 4.851, 16.553], [8.015, 1.66, 15.709], [8.148, 5.206, 17.912], [3.844, 6.093, 15.648]]}, "run_times": ["melt and quench of 2 cells with the learned potential PET-MAD, 64 runs (172 atoms): 3,131 to 8,071 s each on 4 vCPUs (AMD EPYC).", "r²SCAN relaxation, 128 runs (172 atoms): 114 to 1,486 s each on 16 vCPUs (AMD EPYC, Intel Xeon).", "HSE06 single point, 4 runs (172 atoms): 612 to 1,026 s each on 16 vCPUs (AMD EPYC, Intel Xeon)."]}